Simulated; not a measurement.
{"formula": "Na8P8O24·6H2O", "space_group": "P-1", "property": "electric field gradients and quadrupole couplings", "method": {"name": "r²SCAN", "program": "dft", "known_error": "In our tests on 74 crystals, 83 quadrupole couplings of various elements lay typically 10% from the measured ones, and within 25% four times in five, though small ones can be far off."}, "notes": ["The gradients are for atoms at rest. Vzz is the tensor's principal value of largest size. A coupling is the size of eQVzz/h, for the isotope's tabulated quadrupole moment Q (Stone, IAEA, INDC(NDS)-0833, 2021). A site's number counts its element's sites in the structure's order.", "Our tests had no ²H. Where water or a CH₃, NH₃ or NH₄ group turns, a measured coupling is an average, and can be far smaller.", "The remaining notes are on the crystal's structure and ground state.", "The gap in r²SCAN is typically 20 to 30% too narrow, by our tests."], "caution": "Some of these results are doubtful; see the notes after them.", "values": {"sites": {"Na1": {"Vzz_1e21_V_per_m2": 1.0, "asymmetry": 0.39, "Vzz_axis": "at 81° to its shortest bond (to O)", "isotope": "23Na", "quadrupole_coupling_size_MHz": 2.5, "highest_NQR_line_MHz": 1.28}, "Na2": {"Vzz_1e21_V_per_m2": 0.57, "asymmetry": 0.74, "Vzz_axis": "at 82° to its shortest bond (to O)", "isotope": "23Na", "quadrupole_coupling_size_MHz": 1.44, "highest_NQR_line_MHz": 0.782}, "Na3": {"Vzz_1e21_V_per_m2": 0.52, "asymmetry": 0.27, "Vzz_axis": "at 87° to its shortest bond (to O)", "isotope": "23Na", "quadrupole_coupling_size_MHz": 1.31, "highest_NQR_line_MHz": 0.665}, "Na4": {"Vzz_1e21_V_per_m2": 1.09, "asymmetry": 0.38, "Vzz_axis": "towards a neighbouring O", "isotope": "23Na", "quadrupole_coupling_size_MHz": 2.75, "highest_NQR_line_MHz": 1.41}, "H1": {"Vzz_1e21_V_per_m2": 3.85, "asymmetry": 0.12, "isotope": "2H", "quadrupole_coupling_size_MHz": 0.266, "highest_NQR_line_MHz": 0.208}, "H2": {"Vzz_1e21_V_per_m2": 3.65, "asymmetry": 0.12, "isotope": "2H", "quadrupole_coupling_size_MHz": 0.253, "highest_NQR_line_MHz": 0.197}, "H3": {"Vzz_1e21_V_per_m2": 4.2, "asymmetry": 0.11, "isotope": "2H", "quadrupole_coupling_size_MHz": 0.29, "highest_NQR_line_MHz": 0.226}, "H4": {"Vzz_1e21_V_per_m2": 4.39, "asymmetry": 0.11, "isotope": "2H", "quadrupole_coupling_size_MHz": 0.303, "highest_NQR_line_MHz": 0.236}, "H5": {"Vzz_1e21_V_per_m2": 3.56, "asymmetry": 0.12, "isotope": "2H", "quadrupole_coupling_size_MHz": 0.246, "highest_NQR_line_MHz": 0.192}, "H6": {"Vzz_1e21_V_per_m2": 3.54, "asymmetry": 0.12, "isotope": "2H", "quadrupole_coupling_size_MHz": 0.244, "highest_NQR_line_MHz": 0.19}, "P1": {"Vzz_1e21_V_per_m2": -8.36, "asymmetry": 0.46}, "P2": {"Vzz_1e21_V_per_m2": -8.85, "asymmetry": 0.46}, "P3": {"Vzz_1e21_V_per_m2": -8.25, "asymmetry": 0.38}, "P4": {"Vzz_1e21_V_per_m2": -7.39, "asymmetry": 0.41}, "O1": {"Vzz_1e21_V_per_m2": 7.65, "asymmetry": 0.24, "isotope": "17O", "quadrupole_coupling_size_MHz": 4.74, "highest_NQR_line_MHz": 1.4}, "O2": {"Vzz_1e21_V_per_m2": -14.1, "asymmetry": 0.84, "isotope": "17O", "quadrupole_coupling_size_MHz": 8.76, "highest_NQR_line_MHz": 2.38}, "O3": {"Vzz_1e21_V_per_m2": 13.4, "asymmetry": 0.33, "isotope": "17O", "quadrupole_coupling_size_MHz": 8.28, "highest_NQR_line_MHz": 2.43}, "O4": {"Vzz_1e21_V_per_m2": 7.62, "asymmetry": 0.28, "isotope": "17O", "quadrupole_coupling_size_MHz": 4.72, "highest_NQR_line_MHz": 1.39}, "O5": {"Vzz_1e21_V_per_m2": 7.85, "asymmetry": 0.21, "isotope": "17O", "quadrupole_coupling_size_MHz": 4.86, "highest_NQR_line_MHz": 1.45}, "O6": {"Vzz_1e21_V_per_m2": 12.5, "asymmetry": 0.7, "isotope": "17O", "quadrupole_coupling_size_MHz": 7.75, "highest_NQR_line_MHz": 2.16}, "O7": {"Vzz_1e21_V_per_m2": 7.82, "asymmetry": 0.05, "isotope": "17O", "quadrupole_coupling_size_MHz": 4.84, "highest_NQR_line_MHz": 1.45}, "O8": {"Vzz_1e21_V_per_m2": 7.98, "asymmetry": 0.16, "isotope": "17O", "quadrupole_coupling_size_MHz": 4.94, "highest_NQR_line_MHz": 1.47}, "O9": {"Vzz_1e21_V_per_m2": 12.6, "asymmetry": 0.66, "isotope": "17O", "quadrupole_coupling_size_MHz": 7.81, "highest_NQR_line_MHz": 2.19}, "O10": {"Vzz_1e21_V_per_m2": 7.91, "asymmetry": 0.15, "isotope": "17O", "quadrupole_coupling_size_MHz": 4.9, "highest_NQR_line_MHz": 1.46}, "O11": {"Vzz_1e21_V_per_m2": -15.7, "asymmetry": 0.77, "isotope": "17O", "quadrupole_coupling_size_MHz": 9.69, "highest_NQR_line_MHz": 2.66}, "O12": {"Vzz_1e21_V_per_m2": 7.73, "asymmetry": 0.22, "isotope": "17O", "quadrupole_coupling_size_MHz": 4.79, "highest_NQR_line_MHz": 1.42}, "O13": {"Vzz_1e21_V_per_m2": 7.92, "asymmetry": 0.18, "isotope": "17O", "quadrupole_coupling_size_MHz": 4.9, "highest_NQR_line_MHz": 1.46}, "O14": {"Vzz_1e21_V_per_m2": 12.7, "asymmetry": 0.62, "isotope": "17O", "quadrupole_coupling_size_MHz": 7.87, "highest_NQR_line_MHz": 2.22}, "O15": {"Vzz_1e21_V_per_m2": -13.4, "asymmetry": 0.82, "isotope": "17O", "quadrupole_coupling_size_MHz": 8.31, "highest_NQR_line_MHz": 2.26}}}, "structure": {"cell": {"a": 6.569, "b": 10.001, "c": 11.146, "alpha": 104.36, "beta": 101.36, "gamma": 90.88}, "sites": [["Na", "2i", 0.0058, 0.1576, 0.1326], ["Na", "2i", 0.2542, 0.5313, 0.9133], ["Na", "2i", 0.3167, 0.0573, 0.3913], ["Na", "2i", 0.431, 0.2183, 0.7409], ["H", "2i", 0.0407, 0.8806, 0.1462], ["H", "2i", 0.1882, 0.1039, 0.9126], ["H", "2i", 0.2251, 0.3092, 0.533], ["H", "2i", 0.4519, 0.3541, 0.5329], ["H", "2i", 0.463, 0.9754, 0.1219], ["H", "2i", 0.4579, 0.842, 0.0114], ["P", "2i", 0.0892, 0.7244, 0.3084], ["P", "2i", 0.1791, 0.8587, 0.5884], ["P", "2i", 0.2768, 0.4793, 0.1979], ["P", "2i", 0.4689, 0.7461, 0.761], ["O", "2i", 0.0224, 0.8869, 0.6688], ["O", "2i", 0.0459, 0.0897, 0.9224], ["O", "2i", 0.0549, 0.7698, 0.4514], ["O", "2i", 0.0877, 0.3908, 0.1251], ["O", "2i", 0.1203, 0.3204, 0.7726], ["O", "2i", 0.2222, 0.5914, 0.3172], ["O", "2i", 0.223, 0.8307, 0.282], ["O", "2i", 0.3163, 0.9731, 0.5769], ["O", "2i", 0.3206, 0.738, 0.6262], ["O", "2i", 0.3424, 0.7366, 0.8568], ["O", "2i", 0.3654, 0.2799, 0.5415], ["O", "2i", 0.3714, 0.136, 0.2076], ["O", "2i", 0.4034, 0.5489, 0.1302], ["O", "2i", 0.4285, 0.3977, 0.2839], ["O", "2i", 0.4675, 0.1096, 0.9036]], "relaxed_in": "r²SCAN", "starting_structure": "a measured one from the Crystallography Open Database"}, "ground_state": {"method": "r²SCAN", "program": "dft", "energy_above_hull_meV_per_atom": 30, "magnetic_order": "none"}, "notes_on_the_results": {"notes": ["Where the asymmetry is near 1, Vzz's sign and axis say little."]}, "run_times": {"this_property": ["r²SCAN single point with electric field gradients (58 atoms, 60 k-points): 25 s on 16 vCPUs (AMD EPYC)."]}}